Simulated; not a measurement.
{"formula": "ScPd8In2", "space_group": "C2/m", "property": "plasma frequency and Fermi velocity", "method": {"name": "r²SCAN", "program": "The DFT code and BoltzTraP2 26.3.1", "known_error": "In our tests on 28 metals, its plasma frequencies missed the measured ones by 13% in the median and were mostly too high, most of all in the magnets Fe and FeSn, at 1.7 and 2.6 times the measured."}, "notes": ["BoltzTraP2 interpolated the bands from 2691 irreducible k-points. The sums over the Fermi surface are at 300 K, without spin–orbit coupling. The plasma frequency is Drude's, unscreened. All electrons are taken to have one mean free path λ, which isn't calculated. Correlations that make electrons heavier are left out."], "structure": {"cell": {"a": 14.195, "b": 4.112, "c": 6.376, "beta": 107.66}, "sites": [["Sc", "2a", 0, 0, 0], ["Pd", "4i", 0.0935, 0, 0.4541], ["Pd", "4i", 0.1769, 0, 0.9129], ["Pd", "4i", 0.3612, 0, 0.8148], ["Pd", "4i", 0.4606, 0, 0.2746], ["In", "4i", 0.2796, 0, 0.344]], "relaxed_in": "r²SCAN", "starting_structure": "a calculated one from the Alexandria database"}, "values": {"plasma_frequency_eV": 3.94, "rms_fermi_velocity_1e5_m_per_s": 4.84, "resistivity_times_mean_free_path_1e-16_ohm_m2": 16.9, "lowest_plasma_frequency_eV": 3.68, "highest_plasma_frequency_eV": 4.19, "resistivity_times_mean_free_path_along_best_axis_1e-16_ohm_m2": 15.8, "resistivity_times_mean_free_path_along_worst_axis_1e-16_ohm_m2": 18.7}, "ground_state": {"method": "r²SCAN", "program": "dft", "energy_above_hull_meV_per_atom": 61, "magnetic_order": "none"}, "notes_on_the_results": {"notes": ["The plasma frequency is 4.19 eV at 5° from a, 3.93 along b and 3.68 at 5° from the normal to the ab plane, with a root mean square of 3.94. On their own k-mesh, these sums have 0.41 states per eV and atom at the Fermi level.", "The resistivity times λ is 15.8 × 10⁻¹⁶ Ω m² along b, 16.6 at 19° from a and 18.7 at 19° from the normal to the ab plane, with a harmonic mean of 16.9."]}, "run_times": {"this_property": ["r²SCAN single point with band energies, 9 runs (11 atoms, 270 k-points): from 10 s (bands at 121 k-points) to 65 s (bands at 897 k-points) on 16 vCPUs, summing to 4.3 min.", "BoltzTraP2, band interpolation and Boltzmann transport, 4 runs (11 atoms, 6 bands): from 4 s (121 irreducible k-points) to 51 s (2,691 irreducible k-points) on 4 vCPUs (AMD EPYC), summing to 70 s.", "Together these used 74 vCPU-minutes."]}}